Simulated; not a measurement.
{"step": "BI* → B* + I*", "face": "Cu(111)", "about": "Part of a network of reactions for the thermal atomic layer deposition of Cu on itself. The slab was cut from the crystal at rev-vdW-DF2's lattice (a = 3.608 Å), and is 6.2 Å thick, with its lowest 50% of atoms held. In rev-vdW-DF2's tests of this slab with Cl, CO and an adatom, a finer k-mesh than the energies' moved an energy of adsorption by up to 0.02 eV (1.4%), a wider cell (where the site was the same) by 0.03 eV (2.2%), and more held layers by 0.04 eV (3.0%), where the percentages are of those energies' mean size.", "method": "Plane-wave PAW DFT in our DFT code. rev-vdW-DF2 made the structures and vibrations, from starts that learned potentials proposed, and r²SCAN+rVV10, optB88-vdW and RPBE are single points on those structures. optB88-vdW is close kin to rev-vdW-DF2, so their agreement shows little, and RPBE has no dispersion, so it binds large fragments too weakly. A star marks what is adsorbed. Each fragment is alone in its cell on a clean face, where a film that grows is crowded and rough. Energies are electronic, with no zero-point energy unless they say so. The slab is Cu64, with its lowest 32 atoms held, in a cell of 0.90 nm² by 22.5 Å, with a dipole correction. Its k-mesh is 2×2 shifted for structures and 4×4 shifted for energies, which are extrapolated from a Gaussian smearing of 0.2 eV. Each energy had a search for lower electronic states. rev-vdW-DF2's also tested for a magnet, and the other methods have spin only where it found one. Wavenumbers are with the slab held still, so by the reduced mass the stretch of a bond to one of its atoms is too low, by up to about half where that atom is much the lighter. Reactants and products are each at their lowest found, and apart, from runs that aren't among those timed here. Atoms count as bonded within 1.22 times the sum of their covalent radii plus 0.1 Å, and hollows of different stacking aren't told apart.", "search": "The learned potential PET-MAD began 18 scans and 40 guesses with the bonds half made, and refined the lowest, which it also tried at 24 other places. Another learned potential climbed from 32 copies of the lowest tops. DFT tried 4 of the lowest paths, and a lower one may exist. Moves between sites and conformers are taken to be faster than the step. One calculator jumped between all these structures, which is the likely cause of any warning on its trajectory's energy.", "known_errors": ["Against 15 barriers of small molecules on Ru, Rh, Ir and NiAl, derived from measurements (three are those of functionals that match molecular beams, one of them RPBE), the mean absolute error was 0.41 eV (46% of the mean size) in rev-vdW-DF2, 0.50 (55%) in r²SCAN+rVV10, 0.35 (39%) in optB88-vdW and 0.16 (18%) in RPBE. On average rev-vdW-DF2 put the 7 from the gas 0.56 eV (77%) too low, the 5 splittings on the surface 0.29 eV (31%) too low and the 3 recombinations 0.28 eV (22%) too high. In rev-vdW-DF2, 29 differences between them of over 0.2 eV (0.87 on average) were 58% off, and 86% had the right sign. So rev-vdW-DF2 missed our pass mark (0.2 eV and 25%, with differences under 50% off and 85% right in sign). RPBE met it. Trends between faces are barely tested. No measured case had a halogen, a precursor or a large ligand, or was on Mo or a silicide.", "A random 162 steps were searched again on PET-MAD alone, about three times as hard and from another seed. In rev-vdW-DF2 its top was over 0.1 eV lower (about 14% of a typical barrier) in 24, and that much higher in 11. Only 10 of the lower ones were converged saddles that lead to the products, and those were at most 0.5 eV lower.", "As a test of the program alone, VASP made r²SCAN+rVV10 single points on the same structures for 1099 steps of smaller fragments without spin. Its barriers differed from our DFT code's by a mean 0.004 eV (0.6% of their mean size), and by at most 0.03."], "outcome": "The top is a saddle that was converged on DFT's forces, with a negative curvature along its mode. DFT relaxations from its two sides gave the structures before and after it. Those could stop at 0.05 eV/Å, so either may be a shelf and no true minimum.", "top_above_the_reactants_eV": {"rev-vdW-DF2": 0.67, "r²SCAN+rVV10": 0.51, "optB88-vdW": 0.72, "RPBE": 0.99, "range": "0.48 eV, 66% of their mean size (0.21 eV without RPBE)"}, "reaction_energy_eV": {"rev-vdW-DF2": 0.31, "r²SCAN+rVV10": 0.03, "optB88-vdW": 0.36, "RPBE": 0.63, "range": "0.60 eV, 180% of their mean size (0.33 eV without RPBE)", "signs": "too near zero to tell"}, "rates": {"about": "By transition-state theory, at kT/h over the highest in free energy of the top and the two sides, with no tunnelling, diffusion or count of equivalent paths. Where two fragments meet, a constant is per site, and is to be multiplied by both coverages. The adsorbate's atoms vibrate harmonically on a rigid slab, with imaginary modes and those under 50 cm⁻¹ raised to that, which understates the entropy of what is loosely bound.", "°C": [200, 300, 400], "forward": {"rev-vdW-DF2_zero_point_change_to_the_top_eV": -0.01, "rev-vdW-DF2_prefactor_over_the_top_at_300_°C_per_s": "1.7e+12", "log10_rate_constant_per_s": {"rev-vdW-DF2": [5.2, 6.4, 7.3], "r²SCAN+rVV10": [6.9, 7.8, 8.5], "optB88-vdW": [4.7, 6.0, 6.9], "RPBE": [1.9, 3.7, 5.0], "range": [5.0, 4.1, 3.5], "range_without_RPBE": [2.2, 1.8, 1.6]}}, "backward": {"rev-vdW-DF2_zero_point_change_to_the_top_eV": -0.01, "rev-vdW-DF2_prefactor_over_the_top_at_300_°C_per_s": "1.7e+12", "log10_rate_constant_per_s": {"rev-vdW-DF2": [8.4, 9.1, 9.6], "r²SCAN+rVV10": [7.2, 8.1, 8.7], "optB88-vdW": [8.4, 9.1, 9.6], "RPBE": [8.6, 9.2, 9.7], "range": [1.4, 1.1, 1.0], "range_without_RPBE": [1.2, 1.0, 0.9]}}}, "in_rev-vdW-DF2": {"apart": {"BI*": "B to 3 Cu", "B*": "B to 4 Cu", "I*": "I to 3 Cu"}, "along_the_path": {"before": {"eV_against_the_top_on_the_structures_mesh": -0.66, "parting_B1–I2_Å": 2.11, "bonded": "B to 3 Cu"}, "top": {"eV_against_the_top_on_the_structures_mesh": 0.0, "parting_B1–I2_Å": 2.84, "bonded": "B to 3 Cu; I to 3 Cu"}, "after": {"eV_against_the_top_on_the_structures_mesh": -0.44, "parting_B1–I2_Å": 4.81, "bonded": "B to 4 Cu; I to 3 Cu"}}, "at_the_top": {"bonds_to_the_slab_Å": {"B1–Cu(s)": [1.92, 1.95, 2.0], "I2–Cu(s)": [2.76, 2.77, 2.8]}, "bader_charge_e": -0.23, "bader_charges_e": {"B1": -0.04, "I2": -0.2}, "work_function_eV": {"clean": 5.02, "with_it": 4.94}, "d_band_centre_of_the_bonded_atoms_when_clean_eV": -2.44, "largest_move_of_a_slab_atom_Å": 0.17, "wavenumbers_cm-1": "34i 33 94 299 419 452", "structure_Å": "B1 0.00 0.00 1.20; I2 1.42 -2.17 2.36; Cu(s) -1.28 -0.76 -0.01; Cu(s) 1.47 -0.65 0.01; Cu(s) 0.18 1.58 0.08; Cu(s) 0.11 -2.92 0.04; Cu(s) 2.71 -2.92 0.05"}}, "run_times": ["a search for a fragment's poses with the learned potential PET-MAD (66 atoms): 128 s on 16 vCPUs (AMD EPYC).", "a search for a step's saddles with the learned potential PET-MAD (66 atoms): 870 s on 16 vCPUs (AMD EPYC).", "rev-vdW-DF2 search for a saddle and its ends in our DFT code, with the learned potential PET-MAD choosing the steps, 2 runs (66 atoms): 478 to 1,104 s each on 16 vCPUs (AMD EPYC).", "rev-vdW-DF2 relaxation of a slab in our DFT code (64 atoms): 33 s on 16 vCPUs (AMD EPYC).", "rev-vdW-DF2 single point on a slab in our DFT code, with a search for lower electronic states, 3 runs (64 to 66 atoms): 61 to 345 s each on 16 vCPUs (AMD EPYC, Intel Xeon).", "r²SCAN+rVV10 single point on a slab in our DFT code, with a search for lower electronic states, 2 runs (64 to 66 atoms): 156 to 517 s each on 16 vCPUs (AMD EPYC, Intel Xeon).", "optB88-vdW single point on a slab in our DFT code, with a search for lower electronic states, 2 runs (64 to 66 atoms): 49 to 51 s each on 16 vCPUs (AMD EPYC).", "RPBE single point on a slab in our DFT code, with a search for lower electronic states, 2 runs (64 to 66 atoms): 42 to 63 s each on 16 vCPUs (AMD EPYC).", "searches for saddles and their ends with a learned potential, and not DFT (66 atoms): 24 s on one shared H100.", "rev-vdW-DF2 force constants of an adsorbate by finite differences in our DFT code (66 atoms): 428 s on 16 vCPUs (Intel Xeon)."]}